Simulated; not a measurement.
{"formula": "HfSnSb", "space_group": "P4/nmm", "property": "relaxed structure and formation energy", "method": {"name": "r²SCAN", "program": "dft", "known_error": "On compounds other than oxides and halides in our tests, it missed measured formation enthalpies by 0.06 eV per atom and volumes by 1.6% on average. Its competing phases and elements may have used any of our builds. Put on one zero, their energies agreed within 0.13 meV per atom in nine of ten, but about one magnetic run in fifty ended in another state."}, "notes": ["A learned potential took the relaxation's first steps, and DFT finished it. No distortion of lower symmetry was looked for, except any that an order of spins or orbitals brings, so the crystal may be unstable against one.", "The values with spin–orbit coupling rest on a further run, with no atom moved. All the others leave it out.", "The hull is built from a list of measured and predicted phases of these elements, in the same method. Most of those were relaxed by a learned potential and then loosely by DFT, which in a few left the potential's cell as it was.", "In our tests the cohesive energies of 22 transition metals missed by 0.4 eV per atom on average, and a compound carries its elements' errors in proportion.", "The states at the Fermi level are averaged over about 0.1 eV.", "The formation energy is relative to hcp Hf, grey Sn and rhombohedral Sb.", "r²SCAN puts grey tin, the reference for Sn, about 0.1 eV per atom too far below white tin, the metal (against the real difference in Mehl et al., arXiv:2010.07168). So a metal's formation energy can be about 0.1 eV too high for each Sn atom, as our fit to measured intermetallics also finds, with a wide scatter. That changes its energy above the hull only where elemental Sn is a competing phase."], "structure": {"origin_choice": 2, "cell": {"a": 4.016, "c": 8.764}, "sites": [["Hf", "2c", 0.25, 0.25, 0.2675], ["Sn", "2a", 0.75, 0.25, 0], ["Sb", "2c", 0.25, 0.25, 0.6156]], "relaxed_in": "r²SCAN", "before_relaxation": {"source": "a calculated one from the Alexandria database", "space_group": "P4/nmm", "origin_choice": 2, "cell": {"a": 4.038, "c": 8.774}, "sites": [["Hf", "2c", 0.25, 0.25, 0.267], ["Sn", "2a", 0.75, 0.25, 0], ["Sb", "2c", 0.25, 0.25, 0.6155]]}}, "values": {"formation_energy_eV_per_atom": -0.383, "energy_above_hull_meV_per_atom": 33, "cohesive_energy_eV_per_atom": 4.44, "band_gap_eV": 0.0, "states_at_fermi_level_per_eV_per_atom": 0.39, "unenhanced_sommerfeld_coefficient_mJ_per_K2_per_mol_of_atoms": 0.93, "density_g_per_cm3": 9.84, "volume_Å3_per_atom": 23.56, "magnetic_order": "none", "formation_energy_with_spin_orbit_eV_per_atom": -0.385, "band_gap_with_spin_orbit_eV": 0.0, "states_at_fermi_level_with_spin_orbit_per_eV_per_atom": 0.38, "dimensions_of_bonding": 3, "is_polar": false, "nearest_neighbours_Å": {"Sn–Sn": 2.84, "Hf–Sb": 3.02}, "neighbours": {"Hf": "5 Sb (4 at 3.02 and 1 at 3.05 Å) and 4 Sn at 3.09 Å", "Sn": "4 Sn at 2.84 Å and 4 Hf at 3.09 Å", "Sb": "5 Hf (4 at 3.02 and 1 at 3.05 Å) and 4 Sb at 3.49 Å"}, "shortest_distances_of_other_pairs_Å": {"Sn–Sb": 3.92}, "lowest_mixture_of_other_formulas": [{"formula": "HfSb", "space_group": "Cmcm", "share_of_atoms": 0.667, "formation_energy_eV_per_atom": -0.624, "structure_is_from": "the Materials Project"}, {"formula": "Sn", "share_of_atoms": 0.333}], "energy_above_that_mixture_meV_per_atom": 33}, "notes_on_the_results": {"notes": ["Another structure of this formula, one built by analogy in space group Fddd, lies 65 meV per atom above the crystal.", "No lower state came from starting with parallel spins."]}, "run_times": {"relaxation_and_ground_state": ["The learned potential PET-MAD, first guess at the structure, which DFT may not use (6 atoms): 12 s on 4 vCPUs (AMD EPYC).", "r²SCAN single point, 5 runs (6 atoms): from 9 s (216 k-points, light settings) to 15 s (216 k-points, spin-polarised, light settings) on 4 vCPUs, summing to 60 s.", "r²SCAN relaxation (6 atoms, 294 k-points, 5 steps): 18 s on 4 vCPUs (Intel Xeon).", "r²SCAN single point with band energies (6 atoms, 294 k-points, bands at 160 k-points): 15 s on 4 vCPUs (AMD EPYC).", "r²SCAN single point with density of states (6 atoms, 128 k-points, 1,024-point k-mesh for the density of states): 15 s on 4 vCPUs (AMD EPYC).", "r²SCAN+SOC single point with density of states (6 atoms, 128 k-points, 1,024-point k-mesh for the density of states): 18 s on 16 vCPUs (AMD EPYC).", "Together these used 13 vCPU-minutes."]}}